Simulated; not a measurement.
{"formula": "CaMoO4", "space_group": "I4_1/a", "property": "barrier to an ion's migration", "of": {"ion": "Ca", "charge": 2, "mechanism": "interstitial", "path": "the easiest that leads in all three directions"}, "method": {"name": "r²SCAN in a supercell, on paths from nudged elastic bands in the learned potential PET-MAD", "program": "The DFT code, with UPET 0.3.1 and ASE 3.30 for the paths", "known_error": "For insulators' own interstitials we have compared only four barriers with measurements, and plain r²SCAN was 0.2 to 0.4 eV too low for F in three fluorites, and 0.06 for Ag in AgBr; the highest of those barriers is about 1.0 eV."}, "notes": ["The barrier is the least energy, above the lowest form of one isolated interstitial, at which the hops that were found join into one network in three directions. The energy to make the interstitial, its binding to other defects, and zero-point motion are left out.", "The supercell has 96 atoms and repeats every 10.5 Å, with the crystal's lattice held. The interstitial is made by adding Ca²⁺, against a uniform background charge, so no polaron goes with it.", "The potential's own values, the hops' lengths and the size corrections come from structures that the learned potential PET-MAD relaxed and DFT didn't. The potential was trained on r²SCAN, and has no notion of charge.", "Each energy has its own size correction, for the strain between the defect and its periodic copies, which the potential finds in a cell of 192 atoms.", "Fixed settings of the search for hops, unless a run says otherwise: BFGS relaxes the defect's forms to 0.015 eV/Å or for 150 steps, whichever comes first. A band starts with 5 to 9 images between its ends, and has springs of 1 eV/Å² and the improved tangent. FIRE moves it to 0.3 eV/Å or for 25 steps, and then, with its top image climbing and looser limits for the others, to 0.04 eV/Å or for 80 steps. A band that passes a resting place is split there. A top image that hasn't settled is then moved on its own, by BFGS. A hop is given up if its ends relax to other places, if over 0.12 eV/Å is left on its top image, or if an atom jumps over 2.2 Å between images. In a larger cell BFGS relaxes each form and saddle to 0.01 eV/Å or for 110 steps, with a saddle kept from moving along its band. Any band still running 120 minutes into the search is stopped, and so is any relaxation at 180 minutes.", "Fixed settings of DFT's correction of a hop: it takes up to 10 quasi-Newton steps, which start from the potential's force constants and move no atom over 0.2 Å. They end once the next is predicted to change the energy by under 0.02 eV, or 0.06 after the last that is allowed, and that change is added. A saddle whose first forces reach 0.15 eV/Å (rms) is also tested by a step off it, if any step is left.", "The remaining notes are on the crystal's structure and ground state.", "In a wide-gap oxide of Ti, V, Nb, Ta, Mo or W, the gap in r²SCAN is typically 0 to 15% below the measured edge of absorption, by our tests."], "caution": "Some of these results are doubtful; see the notes after them.", "structure": {"origin_choice": 2, "cell": {"a": 5.226, "c": 11.382}, "sites": [["Ca", "4a", 0, 0.25, 0.125], ["Mo", "4b", 0, 0.25, 0.625], ["O", "16f", 0.1505, 0.0075, 0.7098]], "relaxed_in": "r²SCAN", "starting_structure": "a measured one from the Crystallography Open Database"}, "values": {"barrier_in_all_three_directions_eV": 1.96, "hops_calculated_in_DFT": [{"between": "two like interstitial sites", "length_Å": 3.7, "saddle_above_the_lowest_form_eV": 1.8}, {"between": "two like interstitial sites", "atoms_move_by_Å": [3.07, 3.07], "saddle_above_the_lowest_form_eV": 1.96}, {"between": "two like interstitial sites", "atoms_move_by_Å": [3.07, 2.61], "saddle_above_the_lowest_form_eV": 2.0}], "neighbours_of_the_ion_that_moves_farthest": {"at_the_limiting_saddle": "4 O at 2.12 to 2.23 Å and 3 Ca at 2.80 to 3.18 Å", "nearest_other_atom_there": "O at 3.11 Å", "nearest_O_there_had_they_not_moved": "1.63 to 2.31 Å"}, "size_correction_in_the_barrier_eV": 0.15, "by_the_learned_potential_alone": {"barrier_in_all_three_directions_eV": 1.8, "energies_along_the_limiting_hop_without_size_correction_eV": [0.01, 0.14, 0.68, 1.4, 1.65, 1.34, 0.59, 0.14, 0.02], "limiting_hop_bows_by_Å": 0.0}}, "ground_state": {"method": "r²SCAN", "program": "dft", "energy_above_hull_meV_per_atom": 0, "magnetic_order": "none"}, "notes_on_the_results": {"notes": ["As the potential relaxes it, without DFT, the interstitial is at (0.50, 0.25, 0.11), with 6 O at 2.16 to 2.29 Å and 3 Mo at 2.91 to 2.95 Å.", "On the potential's interstitial and saddle, r²SCAN found forces of 0.11 eV/Å (rms). Relaxing them in r²SCAN moved atoms by up to 0.03 Å. That took 1 step for the interstitial and 1 step for the saddle.", "The easiest path, which crosses the crystal along a, or along a like direction in a separate row, takes 0.57 eV, by a calculation that rests partly on structures which only the potential relaxed.", "In the supercell the potential has 0.49 eV for the saddle that limits its own easiest path, and on the same structures, with no atom moved, a second potential, PET-OMat, has 0.38 eV.", "The search follows a limited number of forms and hops, and can miss a lower path. Of 15 candidate hops, 11 were followed to a saddle, and 6 of those proved to be several hops in a row.", "The remaining notes are on the crystal's structure and ground state.", "Learned potentials relaxed some other structures of this formula and put them higher, and DFT didn't calculate them, so one may still be lower."]}, "run_times": {"this_property": ["The learned potential PET-MAD, relaxations and nudged elastic bands for an interstitial's hops (97 atoms, at least 11 paths, minima and saddles relaxed again with 193 atoms): 74 min on 16 vCPUs (AMD EPYC).", "The learned potential PET-MAD, finite-difference Hessian to precondition DFT's steps, 4 runs (97 atoms): 74 s to 3.2 min each on 4 vCPUs, summing to 7.4 min.", "r²SCAN single point, 8 runs (97 atoms, 1 k-point, charged cell): 19 to 37 s each on 4 vCPUs (AMD EPYC), summing to 3.7 min.", "Together these used 21 vCPU-hours."]}}